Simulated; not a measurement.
{"formula": "Mn2B", "space_group": "I4/mcm", "property": "relaxed structure and ground state", "method": {"name": "SCAN", "program": "VASP 6.6.1", "in_general": "The crystal is relaxed with density functional theory in VASP, a plane-wave PAW code, using SCAN, a meta-GGA functional, with spin. DFT starts from a learned potential's guess (PET-MAD or PET-OMat) where that lies near the starting structure, and from the starting structure too where the guess goes far. A few collinear magnetic orders are tried wherever a moment survives, and the relaxation keeps the starting symmetry unless such an order lowers it. All this is at 0 K, for perfectly ordered crystals, without zero-point energy, spin–orbit coupling, a Hubbard U or long-range dispersion forces. VASP gives the energies, forces and stresses, and our own optimiser moves the atoms and the cell, with the stress corrected for the finite cutoff."}, "values": {"volume_Å3_per_atom": 9.16, "density_g_per_cm3": 7.29, "formation_energy_eV_per_atom": -0.286, "band_gap_eV": 0.0, "magnetic_order": "antiferromagnetic", "net_spin_moment_μB_per_formula_unit": 0.0, "largest_atomic_spin_moment_μB": 2.56}, "structure": {"cell": {"a": 5.093, "c": 4.239}, "sites": [["Mn", "8h", 0.1625, 0.6625, 0], ["B", "4a", 0, 0, 0.25]], "relaxed_in": "SCAN", "starting_structure": "a measured one from the Crystallography Open Database", "before_relaxation": {"space_group": "I4/mcm", "cell": {"a": 5.148, "c": 4.208}, "sites": [["Mn", "8h", 0.163, 0.663, 0], ["B", "4a", 0, 0, 0.25]]}}, "measured": ["Measured at an unlisted temperature: a = 5.148 Å and c = 4.208 Å (Acta Chemica Scandinavica, 1950; COD 1511237). The relaxed volume is 1.4% smaller. In the measured cell, the relaxed fractional coordinates put every atom within 0.01 Å of its measured place."], "notes_on_the_results": {"notes": ["Relaxed Mn₂B: space group I4/mcm, 6 atoms in the primitive cell, 9.16 Å³ per atom, 7.29 g/cm³", "Neighbours: Mn has 4 B at 2.18 Å and 11 Mn at 2.34 to 2.70 Å. B has 2 B at 2.12 Å and 8 Mn at 2.18 Å.", "Formation energy: −0.286 eV per atom, from antiferromagnetic δ-Mn (space group Im-3m, not its usual form) and α-rhombohedral B (space group R-3m).", "Magnetism: antiferromagnetic, with no net moment. Spins are opposed in all of the Mn–Mn pairs at 2.34 Å and in all at 2.47 Å. The spins form alternating (110) layers, 1.3 to 2.3 Å apart. The moments within atomic spheres, whose radii are about 0.4 of each atom's shortest bond and so grow with it, are Mn ±2.56 and 0.00 μB.", "This is the lowest state found from 24 collinear starts. On one structure close to the final one, rougher runs with fewer k-points give the states these energies in meV per magnetic atom, by the share of Mn–Mn pairs that are opposed: this order (all at 2.34 Å and all at 2.47 Å), −449; all at 2.34 Å, all at 2.47 Å, half at 2.69 Å and half at 4.04 Å (2.0 μB on Mn), −336; all at 2.34 Å, none at 2.47 Å, half at 2.69 Å and half at 4.04 Å (1.8 μB on Mn), −186; none at 2.34 Å, none at 2.47 Å, all at 2.69 Å and all at 4.04 Å, −57; parallel, 0. With each relaxed and with the full k-points, this state lies 412 meV per magnetic atom below parallel spins. The list leaves out further states, from −43 up. The atoms that count as magnetic here are half of the Mn.", "This order strains the crystal by up to 0.9% and shifts atoms by up to 0.01 Å, which is averaged out in the structure above.", "Band gap (SCAN): none, as the valence and conduction bands overlap, by at least 0.60 eV. The density of states at the Fermi level, averaged over about 0.1 eV, is 0.30 per eV per atom."]}, "run_times": {"this_calculation": ["VASP, SCAN single point, 27 runs: from 98 s (6 atoms, 8×8×8 k-mesh, light settings) to 25 min (12 atoms, 256 k-points, spin-polarised, light settings) on 4 vCPUs, summing to 5.1 h.", "VASP, SCAN single point, 3 runs (6 atoms, spin-polarised): from 5.5 min (768 k-points) to 6.5 min (864 k-points) on 16 vCPUs, summing to 18 min.", "The learned potential PET-OMat, finite-difference Hessian to precondition DFT's relaxation, 10 runs: from 7 s to 10 s (both of those: 6 atoms) on 4 vCPUs, summing to 89 s.", "VASP, SCAN relaxation, 10 runs (spin-polarised): from 10 min (6 atoms, 360 k-points, 5 steps) to 30 min (12 atoms, 180 k-points, 6 steps) on 16 vCPUs, summing to 2.9 h.", "VASP, SCAN single point with band energies (6 atoms, 864 k-points, bands at 1,593 k-points, spin-polarised): 46 min on 16 vCPUs (AMD EPYC).", "Together these used 84 vCPU-hours."]}}